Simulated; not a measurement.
{"formula": "In7Sn4Bi", "space_group": "C2/m", "property": "optical response and colour of a metal", "method": {"name": "r²SCAN", "program": "dft", "known_error": "In our tests on 21 metals, its reflectance near 633 nm missed the measured one by 4 percentage points in the median, but by 19 to 28 in copper, TiN and AuAl₂, and in an earlier test by 38 in VN."}, "notes": ["The spectrum is that of independent particles, without local fields or spin–orbit coupling. The free electrons' damping isn't calculated, but taken as 0.1 eV. The transitions between bands are smeared by 0.1 eV, and their lifetimes, which would smooth peaks and dips, are left out.", "A reflectance is a flat surface's at normal incidence, and the colour is that of its mirror reflection in daylight. They and ε are means over polarisations. The film is free-standing and has that mean ε, and the sunlight is AM1.5G. The sphere is far smaller than the wavelength, and a value for a range is a mean over photon energy.", "The lowest plasmon is taken as the first energy at which ε₁ rises through zero with an ε₂ under 2, or under 5 if that zero is sharp. The strongest peak of energy loss can lie far higher. Over 8 eV ε₁ often grazes zero, so the plasmon can be many eV wide, and another zero could have counted. Its energy hasn't been tested against measurement.", "The remaining notes are on the crystal's structure and ground state.", "r²SCAN puts grey tin, the reference for Sn, about 0.1 eV per atom too far below white tin, the metal (against the real difference in Mehl et al., arXiv:2010.07168). So a metal's formation energy can be about 0.1 eV too high for each Sn atom, as our fit to measured intermetallics also finds, with a wide scatter. That changes its energy above the hull only where elemental Sn is a competing phase."], "structure": {"cell": {"a": 12.858, "b": 6.064, "c": 9.718, "beta": 119.35}, "sites": [["In", "2a", 0, 0, 0], ["In", "4i", 0.2453, 0, 0.997], ["In", "4i", 0.246, 0, 0.6583], ["In", "4i", 0.4969, 0, 0.6612], ["Sn", "4i", 0.0036, 0, 0.67], ["Sn", "4i", 0.2479, 0, 0.3299], ["Bi", "2b", 0, 0.5, 0]], "relaxed_in": "r²SCAN", "starting_structure": "a calculated one from the Alexandria database"}, "values": {"unscreened_plasma_energy_of_free_electrons_eV": 7.06, "least_unscreened_plasma_energy_over_polarisations_eV": 6.33, "polarisation_of_plasmon_and_onset": "in the direction in which the crystal conducts best", "lowest_plasmon_eV": 12.45, "interband_onset_eV": null, "reflectance_percent": {"450 nm": 85, "550 nm": 83, "633 nm": 82, "650 nm": 81}, "permittivity_at_633_nm": {"ε1": -33, "ε2": 29}, "interband_ε2": {"0.5 eV": 135, "0.75 eV": 81, "1 eV": 58, "1.25 eV": 46, "1.5 eV": 40, "2 eV": 27, "3 eV": 6.7, "5 eV": 2.4}, "plasmonic_quality_−ε1/ε2_at_633_nm": 1.2, "colour_CIELAB": {"L*": 93, "a*": -1, "b*": -2, "C*": 2}, "sunlight_absorbed_by_an_opaque_piece_percent": 16, "daylight_through_a_10_nm_film_percent": 12, "width_of_hyperbolic_range_eV": 0.0, "absorption_of_a_small_sphere_in_water_um2_per_um3": {"400 to 700 nm": 5.4, "700 to 1350 nm": 1.8}, "mean_interband_ε2_from_800_to_2500_nm": 65}, "ground_state": {"method": "r²SCAN", "program": "dft", "energy_above_hull_meV_per_atom": 63, "magnetic_order": "none"}, "notes_on_the_results": {"notes": ["The free electrons' plasma energy is 7.06 eV (8.0 along b, 6.7 at 9° from c and 6.3 nearly perpendicular to the bc plane). The plasmon is given for light polarised in the direction in which the crystal conducts best. With the transitions between bands, the lowest plasmon lies at 12.45 eV, where that polarisation's ε₁ rises through zero and ε₂, with the free electrons' part, is 0.23.", "Up to 8 eV, the mean ε₂ of the transitions between bands has a local peak of 2.5 at 5.6 eV. For light polarised in the direction in which the crystal conducts best, the ε₂ of the transitions between bands is already over 1 at 0.3 eV, the lowest energy that is looked at, so no onset is given. A clear window, in which it stays under 1 just above the plasmon, is looked for only where the plasmon lies under 5 eV.", "At 633 nm, depending on the polarisation, the reflectance runs from 79 to 85%, a contrast of 6 points.", "The absorption of a small sphere of it in water has no strong, clear peak between 0.5 and 5 eV, but rises to 158 μm² per μm³ by 5 eV. The sphere's plasmon needs ε₁ near −3.5 and a small ε₂."]}, "run_times": {"this_property": ["r²SCAN single point with independent-particle optics (12 atoms, 192 k-points, 96-point k-mesh for the optics, 175 bands, k·p interpolation between the k-points): 59 s on 16 vCPUs (AMD EPYC)."]}}